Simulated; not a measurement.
{"formula": "ZnCr2S4", "space_group": "Fd-3m", "property": "relaxed structure and ground state", "method": {"name": "vdW-DF3-opt2", "program": "VASP 6.6.1", "in_general": "The crystal is relaxed with density functional theory in VASP, a plane-wave PAW code, using vdW-DF3-opt2, a nonlocal van der Waals functional, with spin. DFT starts from a learned potential's guess (PET-MAD or PET-OMat) where that lies near the starting structure, and from the starting structure too where the guess goes far. A few collinear magnetic orders are tried wherever a moment survives, and the relaxation keeps the starting symmetry unless such an order lowers it. All this is at 0 K, for perfectly ordered crystals, without zero-point energy, spin–orbit coupling or a Hubbard U. VASP gives the energies, forces and stresses, and our own optimiser moves the atoms and the cell, with the stress corrected for the finite cutoff.", "caveats": ["This functional's exchange is a GGA's, which makes a magnetic insulator's gap far too narrow, or closes it. In our test rev-vdW-DF2 gave NiCl₂ 1.0 eV, where HSE06 gave 4.2."]}, "notes": ["This functional's exchange is a GGA's, which makes a magnetic insulator's gap far too narrow, or closes it. In our test rev-vdW-DF2 gave NiCl₂ 1.0 eV, where HSE06 gave 4.2."], "values": {"volume_Å3_per_atom": 17.5, "density_g_per_cm3": 4.03, "formation_energy_eV_per_atom": -0.821, "band_gap_eV": 0.66, "least_direct_gap_eV": 0.76, "magnetic_order": "antiferromagnetic", "net_spin_moment_μB_per_formula_unit": 0.0, "largest_atomic_spin_moment_μB": 2.58}, "structure": {"origin_choice": 2, "cell": {"a": 9.932}, "sites": [["Zn", "8a", 0.125, 0.125, 0.125], ["Cr", "16d", 0.5, 0.5, 0.5], ["S", "32e", 0.2599, 0.2599, 0.2599]], "relaxed_in": "vdW-DF3-opt2", "starting_structure": "a measured one from the Crystallography Open Database", "before_relaxation": {"space_group": "Fd-3m", "origin_choice": 2, "cell": {"a": 9.974}, "sites": [["Zn", "8a", 0.125, 0.125, 0.125], ["Cr", "16d", 0.5, 0.5, 0.5], ["S", "32e", 0.2596, 0.2596, 0.2596]]}}, "measured": ["Measured at an unlisted temperature: a = 9.974 Å (Wittlinger et al., Physics and Chemistry of Minerals, 1997; COD 9006521). The relaxed volume is 1.3% smaller. In the measured cell, the relaxed fractional coordinates put every atom within 0.01 Å of its measured place."], "notes_on_the_results": {"notes": ["Relaxed ZnCr₂S₄: space group Fd-3m, 14 atoms in the primitive cell, 17.50 Å³ per atom, 4.03 g/cm³", "Neighbours: Zn has 4 S at 2.32 Å [ZnS₄ tetrahedron]. Cr has 6 S at 2.39 Å [CrS₆ octahedron, angles 85 to 95°]. S has 1 Zn at 2.32 Å and 3 Cr at 2.39 Å. The shortest Cr–Cr distance is 3.51 Å.", "Formation energy: −0.821 eV per atom, from hcp Zn (space group P6_3/mmc), antiferromagnetic bcc Cr (space group Im-3m) and orthorhombic S₈ (space group Fddd).", "Magnetism: antiferromagnetic, with no net moment. Spins are opposed in 1/3 of the Cr–Cr pairs at 3.51 Å. The spins form (100) layers 2.5 Å apart, two up and two down. The moments within atomic spheres, whose radii are about 0.4 of each atom's shortest bond and so grow with it, are Cr ±2.58; S ±0.06 and 0.00 μB.", "This is the lowest state found from six collinear starts. On the structure relaxed from parallel spins, rougher runs with fewer k-points give the states these energies in meV per Cr, by the share of Cr–Cr pairs that are opposed: this order (1/3 at 3.52 Å and 2/3 at 6.10 Å), −12.0; 2/3 at 3.52 Å and 1/3 at 6.10 Å, −2.8; parallel, 0; half at 3.52 Å and half at 6.10 Å, +7.9. With each relaxed and with the full k-points, this state lies 18.0 meV per Cr below parallel spins. The list leaves out further states, from +10.8 up. In the list, the state at 0 is a metal.", "This order strains the crystal by up to 0.3% and shifts atoms by up to 0.03 Å, which is averaged out in the structure above.", "Band gap (vdW-DF3-opt2): 0.66 eV, indirect. The least direct gap is 0.76 eV. That is in the zone of the magnetic cell, which is twice as large as the crystal's primitive cell and folds its bands."]}, "run_times": {"this_calculation": ["VASP, vdW-DF3-opt2 single point, 7 runs (14 atoms): from 55 s (5×5×5 k-mesh, light settings) to 4.6 min (6×6×6 k-mesh, spin-polarised) on 16 vCPUs, summing to 14 min.", "VASP, vdW-DF3-opt2 single point, 4 runs (28 atoms, spin-polarised): from 3.1 min (64 k-points, light settings) to 8.6 min (108 k-points) on 32 vCPUs (AMD EPYC), summing to 22 min.", "The learned potential PET-OMat, finite-difference Hessian to precondition DFT's relaxation, 2 runs: 9 s (28 atoms) and 13 s (14 atoms) on 4 vCPUs (AMD EPYC).", "VASP, vdW-DF3-opt2 relaxation (14 atoms, 5×5×5 k-mesh, spin-polarised, 3 steps): 4.9 min on 16 vCPUs (AMD EPYC).", "VASP, vdW-DF3-opt2 relaxation (28 atoms, 36 k-points, spin-polarised, 4 steps): 35 min on 32 vCPUs (AMD EPYC).", "VASP, vdW-DF3-opt2 single point with band energies (28 atoms, 108 k-points, bands at 46 k-points, spin-polarised): 21 min on 32 vCPUs (Intel Xeon).", "Together these used 46 vCPU-hours."]}}